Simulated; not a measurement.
{"material": "amorphous Ga₄₇In₂₉Sn₂₄ oxide", "nominal_atomic_percent": {"Ga": 17.94, "In": 11.07, "O": 61.83, "Sn": 9.16}, "how_its_cells_were_made": "The learned potential PET-MAD-S 1.6 cooled 6 melts of about 99 atoms (starting temperature 3400 to 3800 K) at 76 to 84 K/ps, with its pressure corrected to DFT's, to 45% of their starting temperature, and then to 300 K in a few ps. VASP, in r²SCAN+rVV10 without spin, then relaxed each glass's atoms and volume at 0 K. Springs kept the hot anions from pairing. So fast a quench leaves more disorder than a real glass has, and the composition may really crystallise or unmix.", "cell": "Number 5 of 6. One cell's values scatter about the glass's.", "atoms_in_the_cell": {"Ga": 19, "In": 11, "O": 63, "Sn": 9}, "structure": {"method": "A learned potential's quench, last relaxed in r²SCAN+rVV10 by our DFT code.", "cubic_cell_side_angstrom": 10.76, "positions_angstrom": {"Ga": [[3.37, 9.4, 5.65], [6.26, 2.0, 1.36], [9.49, 6.16, 10.61], [8.47, 0.26, 3.27], [5.87, 4.3, 3.36], [9.16, 3.22, 8.93], [3.21, 6.18, 4.05], [1.47, 7.42, 10.34], [0.88, 4.99, 2.0], [3.57, 5.09, 0.65], [4.65, 5.81, 8.63], [0.6, 1.27, 9.62], [6.48, 9.78, 0.33], [7.39, 5.41, 7.91], [1.88, 0.94, 4.35], [0.75, 3.31, 6.44], [10.09, 2.79, 4.14], [2.37, 10.26, 8.64], [3.22, 2.96, 2.87]], "In": [[5.96, 6.82, 5.38], [6.94, 2.58, 6.26], [2.23, 10.51, 1.09], [10.69, 10.54, 6.32], [4.7, 1.59, 9.27], [1.38, 4.4, 9.22], [4.81, 0.12, 3.09], [9.05, 5.32, 4.79], [9.64, 2.38, 1.17], [4.55, 7.76, 1.55], [9.46, 7.54, 7.48]], "O": [[8.28, 9.62, 10.47], [5.39, 0.35, 1.03], [9.32, 1.38, 9.14], [9.74, 9.54, 7.87], [4.02, 4.66, 3.31], [8.68, 4.01, 10.57], [5.15, 8.93, 6.14], [2.14, 9.15, 7.08], [2.02, 9.17, 10.1], [4.09, 10.6, 8.1], [3.9, 7.41, 8.09], [0.32, 2.92, 10.33], [6.3, 0.08, 9.37], [8.99, 10.35, 5.08], [6.42, 8.64, 1.9], [3.55, 9.44, 2.28], [0.48, 5.57, 0.25], [3.58, 0.23, 4.86], [7.21, 8.86, 7.66], [8.93, 6.13, 8.87], [5.62, 3.66, 5.1], [1.53, 6.26, 3.18], [7.7, 3.61, 7.89], [0.13, 4.31, 5.04], [5.0, 2.57, 7.41], [5.22, 5.66, 1.18], [2.37, 3.95, 1.46], [10.27, 3.9, 2.51], [8.11, 6.29, 6.4], [9.67, 6.95, 3.53], [0.42, 1.72, 5.48], [5.61, 5.55, 7.02], [2.53, 7.86, 4.92], [1.3, 6.5, 8.62], [10.37, 7.86, 10.43], [2.87, 6.81, 0.64], [0.21, 7.35, 6.0], [8.1, 6.36, 1.06], [7.01, 3.68, 2.05], [5.75, 2.95, 10.58], [1.0, 9.98, 4.61], [0.13, 0.37, 0.45], [9.99, 1.32, 3.05], [6.31, 5.72, 9.43], [2.24, 1.31, 2.58], [3.49, 4.71, 9.58], [5.34, 8.51, 10.26], [1.04, 0.63, 7.98], [6.68, 0.27, 4.06], [4.93, 2.25, 2.74], [7.35, 0.68, 6.94], [3.09, 5.56, 5.88], [2.29, 3.47, 7.42], [2.65, 1.01, 10.06], [7.11, 5.76, 3.78], [4.72, 7.17, 3.7], [7.32, 8.21, 4.65], [2.69, 2.77, 4.71], [0.8, 8.87, 2.0], [8.87, 9.34, 2.48], [8.43, 3.24, 4.88], [7.93, 1.16, 1.54], [10.52, 3.89, 7.9]], "Sn": [[8.16, 10.57, 8.66], [2.08, 7.11, 6.87], [7.83, 7.54, 2.79], [7.12, 9.87, 5.69], [0.65, 8.06, 3.87], [3.86, 3.61, 6.14], [9.96, 9.41, 0.83], [5.26, 9.01, 8.34], [6.83, 4.75, 0.36]]}}, "density": {"method": "The volume that VASP's r²SCAN+rVV10 gave after the learned potential's quench.", "known_error": "It was 4% from the measured density (root mean square) in 45 oxide glasses and dense films.", "g_per_cm3": 6.22}, "thermal_conductivity": {"method": "Calculated by the harmonic theory of Allen and Feldman, in r²SCAN+rVV10 without spin, by our plane-wave PAW DFT code. That relaxed the cell's atoms again at its volume, to 0.003 eV/Å, and found its force constants by perturbation theory, at 500 eV and Γ. They were interpolated to 4×4×4 wavevectors, with the long-ranged forces of the Born charges. A mode's diffusivity sums its couplings to the others by the heat flux, and we gave that sum's delta function a Gaussian's standard deviation of 1.1 meV, which is four spacings of the lower half of the modes. The modes have Bose–Einstein statistics, and the structure is frozen at every temperature. Anharmonicity, the long free paths of sound waves, any electrons' heat and a film's interfaces are left out.", "known_error": "It usually reads low, and it failed its check on films. For about 55 bulk oxide glasses at room temperature, it gave a median 0.8 of the measured value, and 0.65 to 1.1 for eight in ten. About a quarter of those were measured as diffusivities, which we multiplied by our own heat capacities. For 19 oxide and nitride films the median was 0.8 too, but that range was 0.5 to 1.6, and it predicted the changes between one laboratory's films no better than assuming none. In–Zn and In–Ga–Zn oxides read 0.45 to 0.75, and no oxide of Hf or Zr could be checked. Other temperatures are nearly unchecked, and the cold values can be much lower still, as Si₃N₄'s was at 100 K.", "at_300_k_w_per_m_k": 0.858, "along_x_y_and_z_at_300_k_w_per_m_k": [0.869, 0.832, 0.872], "by_temperature_w_per_m_k": {"100 K": 0.463, "150 K": 0.619, "200 K": 0.727, "250 K": 0.804, "300 K": 0.858, "400 K": 0.925, "500 K": 0.962, "600 K": 0.984}}, "dielectric_response": {"method": "Perturbation theory in r²SCAN+rVV10 by our DFT code, on a shifted 2×2×2 mesh, with the ions' part from the harmonic modes at Γ. One soft mode can dominate that part in a cell.", "known_error": "These weren't themselves checked against measurements. In 356 oxide cells both constants were a median 2% above those of a method in VASP, whose static constant erred by about 25% against measured oxides. That one was 1.6 to 1.8 times too high for five of nine films with much La or Zr, and only 0.4 to 0.6 of the four highest measured constants, those of Nb₂O₅, SrTa₂O₆, LaLuO₃ and a bismuth borate.", "electronic_dielectric_constant": 4.12, "static_dielectric_constant": 14.6, "mean_born_charges_e": {"Ga": 2.99, "In": 3.36, "O": -2.07, "Sn": 4.07}}, "run_times": ["r²SCAN+rVV10 relaxation, perturbation theory with a field and Allen–Feldman sums in our DFT code (102 atoms): 673 s on 16 vCPUs (AMD EPYC)."]}